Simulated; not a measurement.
{"formula": "Sr2Pt3AlSi4", "space_group": "P-4m2", "property": "plasma frequency and Fermi velocity", "method": {"name": "r²SCAN", "program": "The DFT code and BoltzTraP2 26.3.1", "known_error": "In our tests on 28 metals, its plasma frequencies missed the measured ones by 13% in the median and were mostly too high, most of all in the magnets Fe and FeSn, at 1.7 and 2.6 times the measured."}, "notes": ["BoltzTraP2 interpolated the bands from 276 irreducible k-points. The sums over the Fermi surface are at 300 K, without spin–orbit coupling. The plasma frequency is Drude's, unscreened. All electrons are taken to have one mean free path λ, which isn't calculated. Correlations that make electrons heavier are left out."], "values": {"plasma_frequency_eV": 4.91, "rms_fermi_velocity_1e5_m_per_s": 7.13, "resistivity_times_mean_free_path_1e-16_ohm_m2": 14.9, "lowest_plasma_frequency_eV": 3.4, "highest_plasma_frequency_eV": 5.52, "resistivity_times_mean_free_path_along_best_axis_1e-16_ohm_m2": 12.1, "resistivity_times_mean_free_path_along_worst_axis_1e-16_ohm_m2": 27.4}, "structure": {"cell": {"a": 4.231, "c": 10.319}, "sites": [["Sr", "2g", 0, 0.5, 0.2545], ["Pt", "1a", 0, 0, 0], ["Pt", "2g", 0, 0.5, 0.6187], ["Al", "1b", 0.5, 0.5, 0], ["Si", "1c", 0.5, 0.5, 0.5], ["Si", "1d", 0, 0, 0.5], ["Si", "2g", 0, 0.5, 0.8594]], "relaxed_in": "r²SCAN", "starting_structure": "a calculated one from the Alexandria database"}, "ground_state": {"method": "r²SCAN", "program": "dft", "energy_above_hull_meV_per_atom": 36, "magnetic_order": "none"}, "notes_on_the_results": {"notes": ["The plasma frequency is 5.52 eV in the ab plane and 3.40 along c, with a root mean square of 4.91. On their own k-mesh, these sums have 0.34 states per eV and atom at the Fermi level.", "The resistivity times λ is 12.1 × 10⁻¹⁶ Ω m² in the ab plane and 27.4 along c, with a harmonic mean of 14.9."]}, "run_times": {"this_property": ["r²SCAN single point with band energies (10 atoms, 256 k-points, bands at 50 k-points): 21 s on 4 vCPUs (AMD EPYC).", "r²SCAN single point with band energies, 4 runs (10 atoms, 256 k-points): from 13 s (bands at 126 k-points) to 15 s (bands at 320 k-points) on 16 vCPUs (AMD EPYC), summing to 57 s.", "BoltzTraP2, band interpolation and Boltzmann transport, 3 runs (10 atoms, 6 bands): from 5 s (50 irreducible k-points) to 5 s (276 irreducible k-points) on 4 vCPUs (AMD EPYC), summing to 15 s.", "Together these used 18 vCPU-minutes."]}}